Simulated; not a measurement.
{"formula": "Zn2Ge2AsP3", "space_group": "C2", "property": "point defect", "of": {"defect": "Ge vacancy"}, "method": {"name": "r²SCAN supercell at one k-point, searched from several starting structures in PBEsol, corrected for its size, and set against HSE06's band edges", "program": "VASP 6.6.1, with our DFT code for the band edges and the permittivity, and pydefect 0.10.1 for the correction", "known_error": "This sort of defect wasn't checked systematically, but donors' levels deeper than 0.1 eV were 0.4 eV from measured ones on average, and anion vacancies' 0.6 eV; formation energies were 0.5 eV off for Schottky and Frenkel pairs, nearly all in halides, and a like calculation of neutral oxygen vacancies was 0.8 eV off."}, "notes": ["Charges from +2 to −4 were calculated, in a supercell of 48 atoms whose images lie 10.2 Å apart. There, at one mean-value k-point, away from Γ, VASP relaxed 52 defect structures with PBEsol, and then, with r²SCAN, the best at each charge that the defect held. A relaxation stops, often at its first step in the second functional, once it is predicted to gain under 4 meV more in the first or 8 meV in the second, and that gain is counted. One that runs out of steps may have up to 50 meV left. The size correction (after Kumagai and Oba) uses a static permittivity of 12.6 to 13.0 by axis.", "At a charge of −2 or above, the vacancy's holes can bond the anions around it in many ways. So further starting structures brought those anions together, or moved one towards the empty site. The most promising new structures, if any, were also relaxed in r²SCAN, and count where it finds them clearly lower. A still lower one isn't ruled out.", "The remaining notes are on the crystal's structure and ground state.", "The gap in r²SCAN is typically 20 to 30% too narrow, by our tests."], "caution": "Some of these results are doubtful; see the notes after them.", "values": {"host_band_gap_eV": 1.8, "stable_charges": null, "transition_levels": [{"charges": "+2/0", "above_valence_band_eV": null, "below_conduction_band_eV": null}, {"charges": "0/-2", "above_valence_band_eV": null, "below_conduction_band_eV": null}, {"charges": "-2/-4", "above_valence_band_eV": null, "below_conduction_band_eV": null}], "formation_energy_with_fermi_level_at_valence_band_top_eV": {"+2": 1.62, "0": 1.64, "-1": 3.26, "-2": 4.61, "-3": null, "-4": null}, "formation_energy_with_fermi_level_in_mid_gap_eV": 1.64, "growth_for_these_energies": {"favours_the_defect": "most", "chemical_potentials_from_elements_at_0_K_eV": {"Ge": -0.17}, "in_equilibrium_with": ["solid ZnGeP₂ from the Materials Project", "solid ZnP₂ from the Materials Project"]}, "opposite_growth": {"chemical_potentials_from_elements_at_0_K_eV": {"Ge": 0.0}, "in_equilibrium_with": ["elemental Ge"], "adds_to_formation_energy_eV": 0.17}, "capture_of_a_carrier": {"charge_before": -2, "captures": "hole", "zero_phonon_line_eV": 1.35, "relaxation_energy_eV": 0.35, "mean_phonon_energy_meV": 21, "huang_rhys_factor": null, "classical_barrier_to_nonradiative_capture_eV": null, "emission_peak_if_radiative_eV": 1.0, "emission_width_at_300_K_eV": 0.32}}, "structure": {"cell": {"a": 12.142, "b": 5.493, "c": 5.511, "beta": 116.76}, "sites": [["Zn", "4c", 0.1291, 0, 0.8699], ["Ge", "4c", 0.1263, 0.5134, 0.381], ["As", "2a", 0, 0.2564, 0], ["P", "2b", 0, 0.7553, 0.5], ["P", "4c", 0.2501, 0.2594, 0.7441]], "relaxed_in": "r²SCAN", "starting_structure": "a calculated one from the Open Quantum Materials Database"}, "ground_state": {"method": "r²SCAN", "program": "our DFT code", "energy_above_hull_meV_per_atom": 4, "magnetic_order": "none"}, "notes_on_the_results": {"notes": ["Aligned by the mean electrostatic potential, HSE06's valence-band top lies 0.26 eV below r²SCAN's, and its conduction-band bottom 0.18 eV above r²SCAN's, whose gap is 1.36 eV with the supercell's settings. Unless it is said below, a deep level stays put while those edges move, so its depth changes by that edge's shift.", "At a charge of −4, its 3 nearest P (at first 2.34 Å away) move about 0.2 Å inwards, and its nearest As (at first 2.42 Å away) moves about 0.35 Å inwards. At a charge of −2, one As atom nearby moves 1.6 Å towards the site, and then has 2 P at 2.41 to 2.44 Å and 1 Zn at 2.62 Å. At a charge of 0, one As atom nearby moves 2.2 Å, into the empty site, and then has 3 P at 2.38 Å. At a charge of +2, one P atom nearby moves 2.2 Å, into the empty site, and then has 2 P at 2.21 to 2.24 Å and 1 As at 2.36 Å.", "These energies put the crystal 4 meV per atom above its competing phases of other formulas, which is within the functional's error, so it is taken as level with them, which narrows the chemical potentials' range or fixes them.", "At a charge of −2 the defect can capture a hole from the valence-band top, which frees 1.35 eV. The atoms then move, by 4.8 amu^½ Å in mass-weighted distance, and give 0.35 eV to phonons, so the emission peaks at 1.00 eV. Of that relaxation, 0.04 eV is the correction for the cell's size, mostly for the ions' polarisation beyond it. The motion and its forces are only those within the cell. By the forces that set off that motion, the phonons' mean energy is 21 meV. That makes the band 0.20 eV wide at half its height in the cold, and 0.32 eV at 300 K. The classical barrier to capture and the Huang–Rhys factor are too sensitive to the small forces that were left on the initial structure to be given. Any error in HSE06's gap passes into these energies. This capture is at the level (−1/−2), 1.35 eV above the valence-band top and 0.45 eV below the conduction-band bottom. That isn't among the levels above, since the state at a charge of −1 seems to miss being stable by 0.14 eV (which isn't settled) where it comes nearest. In that state, with one unpaired electron and 51% of the atoms' spin on one P and one As, one As atom nearby moves 1.9 Å, into the empty site, and then has 3 P at 2.38 to 2.68 Å. Stiff modes rule the phonons' mean energy, so a Huang–Rhys factor made from it would be a lower bound. In our tests in GaN, this method's emission peaks were 0.15 to 0.9 eV too low.", "This method gives each carrier all of its band edge's move from r²SCAN to HSE06, or none of it, though a carrier may really take a part. Carriers in a wide orbital are given all of it, which raises the calculated state by 0.3 eV at a charge of +1, and may be too much. So the energy at a charge of +1 turns on that, and isn't settled. That leaves the list of stable charges and the level (+2/0) unsettled.", "These numbers aren't settled, and are only for information. With the Fermi level at the valence-band top, the formation energy came out at 1.75 eV at a charge of +1. Counted from the valence-band top, the runs put the level (+2/0) at 0.01 eV.", "The size correction reaches 3.1 eV, so the energy at a charge of −3 and −4 is less sure. At a charge of 0 it has in effect become As on Ge's site beside a vacancy of As. At a charge of +2 it has in effect become P on Ge's site beside a vacancy of P. No barrier to that change was calculated, so a plain vacancy may persist, with other levels. Only the nearest neighbours are listed, so longer bonds may be left out.", "Separate calculations, on this crystal or similar ones, suggest that, at a charge of −3 or −4, the vacancy may have a lower structure than this search found, in which an atom of another element has left its own site for the empty one. So the values that this is estimated to change most aren't given, and others may be off by some tenths of an eV. The other values and notes are for the structures that were found, which may persist behind a barrier that wasn't calculated."]}, "run_times": {"this_property": ["Our DFT code, r²SCAN single point (8 atoms, 60 k-points): 5 s on 4 vCPUs (AMD EPYC 9R45).", "Our DFT code, HSE06 single point with band energies (8 atoms, 5×5×5 k-mesh, bands at 4 k-points): 97 s on 16 vCPUs (AMD EPYC).", "Our DFT code, r²SCAN single point with band energies (8 atoms, 128 k-points, bands at 4 k-points): 7 s on 4 vCPUs (AMD EPYC 9R45).", "Our DFT code, r²SCAN DFPT Γ-point phonons, permittivity and Born charges with their ground state (8 atoms, 96 k-points, 384-point k-mesh for the density and further k-points of its own for the field's response): 97 s on 16 vCPUs (AMD EPYC).", "pydefect, finite-size charge corrections, 47 runs: 2 to 4 s each on 4 vCPUs (AMD EPYC), summing to 1.9 min.", "Its runs, timed or not, include those on the perfect crystal, and any on an element, but not those behind its hull of competing phases."]}}